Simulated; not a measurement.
{"formula": "IrSb3", "space_group": "Im-3", "property": "sound speeds, the Debye temperature, and rough estimates of the thermal conductivity", "method": {"name": "Christoffel's equation for sound, starting from the crystal as relaxed in rVV10", "program": "VASP 6.6.1", "run_in": "rVV10", "by_quantity": ["Debye temperature, longitudinal speed of sound, transverse speed of sound: rVV10, from the elastic constants"], "in_general": "The elastic constants, from strained cells in the ground state's own method, give the speeds and the Debye temperature. Cahill's model gives the conductivity of a glass, and Slack's formula a rough one for the crystal, with no scattering calculated and the anharmonicity guessed from Poisson's ratio. In our test on 51 measured crystals, with r²SCAN's elastic constants, Slack's was typically off by a factor of 2.6, either way. The ground state's own program gives the stresses. Our own scripts fit the elastic constants to them, and apply the published formulas."}, "structure": {"cell": {"a": 9.501}, "sites": [["Ir", "8c", 0.25, 0.25, 0.25], ["Sb", "24g", 0, 0.1532, 0.3397]], "relaxed_in": "rVV10", "starting_structure": "a measured one from the Crystallography Open Database"}, "values": {"longitudinal_sound_speed_of_a_polycrystal_in_km/s": 4.35, "shear_sound_speed_of_a_polycrystal_in_km/s": 2.53, "Debye_mean_of_the_sound_speeds_in_km/s": 2.8, "highest_sound_speed_in_any_direction_in_km/s": 4.55, "lowest_sound_speed_in_any_direction_in_km/s": 2.37, "acoustic_impedance_of_a_polycrystal_in_MRayl": 37.6, "Debye_temperature_from_the_elastic_constants_in_K": 278, "least_lattice_thermal_conductivity_at_300_K_by_Cahill's_model_in_W/(m_K)": 0.55, "lattice_thermal_conductivity_at_300_K_by_Slack's_formula_in_W/(m_K)": null}, "notes_on_the_results": {"notes": ["Sound, from the elastic constants by VASP's rVV10: in a polycrystal 4.35 km/s lengthwise and 2.53 in shear, from a bulk modulus of 90.0 GPa, a shear modulus of 55.1 GPa and a density of 8.64 g/cm³. Its acoustic impedance is 37.6 MRayl.", "The three waves' speeds in km/s are 4.55, 2.37 and 2.37 along a. Over all directions they range from 2.37 to 4.55.", "Debye temperature: 278 K, from a mean speed of 2.80 km/s, which is over the single crystal's directions and weights the slowest waves most.", "Cahill's model gives 0.55 W/(m K) at 300 K for the conductivity that its lattice would have as a glass, which is roughly the least that it could have.", "In rVV10 it is a metal, whose electrons carry and scatter heat, so Slack's estimate is left out."]}, "run_times": {"this_calculation": ["The learned potential PET-OMat, finite-difference Hessian to precondition DFT's relaxation, 2 runs (16 atoms): 10 to 11 s each on 4 vCPUs (AMD EPYC).", "VASP, rVV10 relaxation in a fixed cell for the elastic constants, 2 runs (16 atoms, 7×7×7 k-mesh, 4 steps): 21 to 43 min each on 32 vCPUs.", "Together these used 34 vCPU-hours."]}}